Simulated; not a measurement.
{"formula": "FeGa2Se3S", "space_group": "P1", "property": "altermagnetism and spin splitting", "method": {"name": "r²SCAN", "program": "dft", "known_error": "Its classing of a given order agreed with a second analysis for all 137 antiferromagnets in our tests, so it is as sure as the calculated order and structure."}, "notes": ["These values belong to the calculated collinear order, which may well not be the real one, and another order would have others.", "In the calculated order, spins are parallel out to 5.54 Å, and opposed in all of the Fe–Fe pairs at 5.62 Å and in 1/3 at 6.60 Å. The real crystal's pattern can be another.", "The remaining notes are on the crystal's structure and ground state.", "r²SCAN can choose the wrong magnetic order, or give one to a crystal that really has none."], "caution": "The crystal's structure or ground state is in some doubt; see the notes after the results.", "structure": {"cell": {"a": 5.538, "b": 5.618, "c": 6.6, "alpha": 64.73, "beta": 65.36, "gamma": 89.3}, "sites": [["Fe", "1a", 0, 0, 0], ["Ga", "1a", 0.2419, 0.757, 0.5115], ["Ga", "1a", 0.4837, 0.5083, 0.0074], ["Se", "1a", 0.0977, 0.1363, 0.2717], ["Se", "1a", 0.6162, 0.61, 0.2717], ["Se", "1a", 0.8612, 0.3838, 0.7437], ["S", "1a", 0.3631, 0.8702, 0.7578]], "relaxed_in": "r²SCAN", "starting_structure": "a calculated one from the Open Quantum Materials Database"}, "values": {"is_altermagnet": false, "largest_spin_moment_within_a_sphere_μB": 3.29}, "ground_state": {"method": "r²SCAN", "program": "dft", "energy_above_hull_meV_per_atom": 20, "magnetic_order": "antiferromagnetic"}, "notes_on_the_results": {"notes": ["It isn't an altermagnet, since a translation takes one spin's atoms to the other's, which makes the two spins' bands the same at every k-point. None of the orders that were searched is one.", "The remaining notes are on the crystal's structure and ground state.", "Without a U, the gap in r²SCAN of a compound with moments on an open d shell can be several times too narrow."]}}